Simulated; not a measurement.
{"formula": "Y3C", "space_group": "Immm", "property": "surface energy and work function", "of": {"face": "(0 1 1)", "termination": "half a plane of Y, with Y at 1.61 Å and C at 2.29 Å beneath it as cut"}, "method": {"name": "r²SCAN+rVV10 on a slab", "program": "dft", "known_error": "In our r²SCAN tests on four faces of Fe and Ni, work functions were 0.25 to 1.0 eV too low, and Fe's mean surface energy matched measurement; other magnets' are untested."}, "notes": ["The slab was started in the crystal's magnetic order, and no other was tried at the face.", "The surface stress is rough: in our test on one face of a metal, it went from 0.8 to 1.9 N/m with the mesh and the thickness.", "Layers, chains or molecules can stay where the learned potential left them, with forces under the limit, so the outer atoms' moves are unsure.", "The cut leaves half of one plane on each side, and a face that ends in a whole plane can have very different values.", "The cut breaks 17.8 Y–Y (3.52 Å) and 4.5 Y–C (2.51 Å) bonds per nm², for the two new faces together.", "The slab is bare and stoichiometric. A learned potential (PET-OMat) chose its cut and starting positions, from which r²SCAN+rVV10 relaxed it. A reconstruction may have been missed, and no other thickness was tried.", "The remaining notes are on the crystal's structure and ground state.", "r²SCAN+rVV10 can give a metal moments that are too large, or that the real one lacks, and can choose the wrong order."], "structure": {"cell": {"a": 3.63, "b": 5.02, "c": 11.316}, "sites": [["Y", "2a", 0, 0, 0], ["Y", "4i", 0, 0, 0.3515], ["C", "2d", 0.5, 0, 0.5]], "relaxed_in": "r²SCAN+rVV10", "starting_structure": "a calculated one from the Alexandria database", "slab": {"atoms": 24, "thickness_A": 13.8, "surface_cell": {"a": 3.63, "b": 12.38, "gamma": 90.0}}}, "values": {"surface_energy_J_per_m2": 1.12, "work_function_eV": 3.02, "tensile_surface_stress_averaged_over_directions_N_per_m": 1.0, "outer_atoms_move_out_from_slab_middle_A": {"Y": -0.24}}, "ground_state": {"method": "r²SCAN+rVV10", "program": "dft", "energy_above_hull_meV_per_atom": 51, "magnetic_order": "antiferromagnetic"}, "notes_on_the_results": {"notes": ["Another cut of this face gives 1.12 J/m², as the mean of its two sides."]}, "run_times": {"this_property": ["The learned potential PET-OMat, first guess at the structure, which DFT may not use (8 atoms): 8 s on 4 vCPUs (AMD EPYC).", "The learned potential PET-OMat, screening and relaxations of candidate slabs, 3 runs (at most 96 atoms): from 40 s (1 face) to 4.4 min (14 faces) on 16 vCPUs (AMD EPYC), summing to 6.2 min.", "r²SCAN+rVV10 relaxation in a fixed cell (8 atoms, 80 k-points, spin-polarised, cell with vacuum, 5 steps): 72 s on 4 vCPUs (Intel Xeon 6975P-C).", "r²SCAN+rVV10 relaxation in a fixed cell, 4 runs (spin-polarised, cell with vacuum, 5 steps): from 1.9 min (24 atoms, 30 k-points) to 11 min (32 atoms, 20 k-points) on 16 vCPUs, summing to 20 min.", "r²SCAN+rVV10 single point (8 atoms, 165 k-points, spin-polarised, cell with vacuum): 1.9 min on 4 vCPUs (Intel Xeon 6975P-C).", "r²SCAN+rVV10 single point, 7 runs (spin-polarised): from 17 s (8 atoms, 1,125 k-points) to 12 min (32 atoms, 45 k-points, cell with vacuum) on 16 vCPUs, summing to 28 min.", "Together these used 15 vCPU-hours.", "These runs were for 5 cuts of its faces together."]}}